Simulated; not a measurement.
{"material": "amorphous SiO₂/largely crystalline HfO₂ with an oxide layer of B, at 10.9×10¹⁴ cations/cm²", "family": "thinner and thicker dipole layers between amorphous silica and largely crystalline hafnia", "design": {"dopant": "B", "codopant": null, "share": 50, "cations": 12}, "added_cations_1e14_per_cm2": {"B": 10.88}, "method": "Learned potentials made this structure. NEP89 quenched the two films, and PET-MAD relaxed them, and then, with every mass set to 25 u, melted the middle of the stack at 5000 K, held it at 3200 K for 4.5 ps, cooled it to 1400 K in 9 ps and then to 100 K, and relaxed it. r²SCAN at 500 eV (PAW, Γ point, dipole correction) then relaxed it for up to 12 steps, towards 0.12 eV/Å. Atoms tagged 0 stayed where the potentials put them, and those tagged 2 moved as one body. The undoped stacks' and crystalline oxides' values were calculated beforehand in the DFT code, with the same PAW files. A threshold shift is the vacuum step of a blank, which is the same stack with a layer of HfO₂, less this stack's. The blank's layer has as many cations as this one. What HSE06 adds to the blank is taken from a blank with eight. No cell was tested for whether bonds still join the silica to the hafnia.", "check_against_measurements": "At this dose the method failed its check. With La, Al and Y, mean shifts from the blank were 0.37 V off, where predicting no shift gives 0.29, though the three came out in the measured order. From the stack with no layer, which wasn't the check's zero, they were 0.20 V off. The measured values were interpolated or scaled from other doses, and the other elements and quantities are unchecked at this one. No measured shift was compared for B.", "limits": "There is no silicon channel, gate metal or fixed charge, and the layer was put at the interface by hand. The potentials have no explicit long-range electrostatics. PET-MAD's energies favour large dipoles more than r²SCAN's do, so it probably exaggerates differences between layers. The slab's free faces can set its gap. The melt's height is fixed by an assumed volume for each oxide, which the added thickness mostly repeats.", "note": "This is one small glass. Its step scatters from glass to glass by 0.6 to 1.2 V, depending on the layer, so only the mean of many is a prediction. A state's shares are as the DFT code divides it among the atoms, and another division would give other shares.", "zero_of_the_shifts": "The blank only adds HfO₂ to HfO₂, which should shift nothing, yet its vacuum step lies 0.41 ± 0.05 V from that of the stack with no layer, for an unknown cause. So the zero of these shifts is unsure by about that much, and those from the blank were mostly more negative than the measured ones. This layer's mean shift is negative from the blank and positive from the stack with no layer, so the calculation doesn't show which way it moves a threshold.", "threshold_shift_of_all_cells_V": {"mean": -0.184, "standard_error": 0.105, "cells": 127, "mean_from_the_stack_with_no_layer": 0.22}, "r2SCAN": {"vacuum_step_hafnia_less_silica_eV": -2.09, "slab_gap_eV": 4.052, "highest_filled_state_shares": {"Si": 0.01, "O": 0.94, "Hf": 0.01, "B": 0.03}, "lowest_empty_state_shares": {"Si": 0.0, "O": 0.4, "Hf": 0.6, "B": 0.0}, "threshold_shift_V": 0.725, "largest_force_left_eV_per_angstrom": 0.104, "dopants": {"B": {"effective_coordination_number": 3.04, "oxygen_bond_angstrom": 1.373, "share_of_its_oxygens_on_Si": 0.34, "share_of_its_oxygens_on_Hf": 0.48}}, "Si_O_Si_bridges": 42, "oxygens_on_one_Si": 12, "O_O_bonds": 0}, "structure_from_the_learned_potentials": {"cell_angstrom": [10.5, 10.5, 30.0], "elements": "Si O O O O Si Si O O O Si O Si O O Si Si O Si Si O O O O O O O Si O O Si O O O O O O O Si O Si Si O O Si O Si O O O O Si O O O O Si O O O Si O O Si O O Si O O Si Si Si O O O O Hf O O Hf Hf O O O O O Hf O O O O O Hf O O O Hf O O O O O O Hf O O Hf Hf Hf O O O O O Hf O O Hf Hf Hf O O Hf O O Hf O O O O Hf Hf O O Hf O Hf O Hf Hf O Hf Hf O B O O O O B O B B B O O B B O B O O B O O O O B B O O B O O", "tags": "111110100100100011010101010011010011110010011010100100100001111001011011112111211211121112121122212211112122121221111112222221212122112222122222111111111111111111111111111111", "positions_angstrom": [[1.569, 4.699, 11.786], [6.839, 7.738, 12.224], [1.776, 8.319, 11.509], [10.283, 4.947, 16.634], [8.149, 5.468, 13.054], [1.683, 9.349, 6.067], [9.527, 6.086, 9.742], [3.358, 4.165, 8.663], [4.925, 0.256, 5.825], [9.606, 6.618, 11.301], [9.61, 0.079, 6.252], [5.833, 0.377, 8.292], [2.926, 1.838, 11.596], [0.012, 7.313, 8.944], [5.95, 8.423, 5.495], [5.747, 9.278, 8.562], [8.592, 3.004, 9.958], [1.765, 8.118, 18.935], [7.364, 8.308, 6.34], [2.84, 1.159, 14.445], [2.105, 6.207, 7.911], [0.172, 4.639, 12.575], [8.967, 1.576, 6.074], [7.768, 0.315, 12.116], [4.511, 8.769, 7.616], [5.621, 8.945, 10.125], [7.072, 8.589, 7.923], [4.584, 9.181, 6.022], [7.146, 3.263, 10.643], [3.714, 1.653, 13.045], [1.116, 0.447, 8.372], [6.26, 5.379, 11.303], [8.209, 4.13, 6.764], [3.106, 8.949, 5.344], [10.137, 6.568, 14.226], [2.46, 5.929, 12.373], [9.488, 4.383, 9.874], [5.611, 10.076, 12.554], [8.014, 2.541, 6.996], [8.266, 6.064, 8.664], [0.292, 6.294, 15.724], [0.682, 6.831, 7.539], [0.907, 7.991, 6.461], [10.192, 10.021, 11.844], [5.614, 8.688, 11.722], [1.533, 2.036, 8.357], [9.29, 0.859, 12.073], [8.243, 2.182, 8.568], [1.434, 5.056, 10.197], [2.145, 10.183, 7.379], [6.48, 2.259, 6.588], [1.173, 9.794, 11.25], [10.131, 0.107, 7.809], [10.202, 5.732, 6.883], [6.464, 1.346, 13.84], [7.892, 6.78, 6.17], [8.597, 5.654, 7.114], [3.987, 2.076, 7.397], [8.492, 9.428, 5.932], [9.439, 1.926, 10.853], [6.762, 6.165, 12.617], [3.477, 6.614, 10.084], [2.176, 3.233, 11.866], [5.31, 1.259, 7.029], [0.48, 10.253, 5.373], [3.506, 1.926, 10.075], [3.064, 2.584, 8.595], [1.21, 10.101, 9.696], [4.258, 7.933, 12.168], [2.675, 5.5, 9.23], [2.978, 7.221, 11.532], [9.669, 5.893, 12.815], [3.43, 2.558, 20.246], [6.945, 7.813, 20.579], [1.948, 9.364, 22.842], [6.106, 8.726, 18.19], [5.535, 9.269, 20.132], [3.99, 0.009, 20.978], [8.947, 9.364, 22.841], [10.437, 9.155, 17.876], [2.082, 6.517, 20.331], [3.699, 9.038, 24.655], [6.135, 3.47, 20.193], [5.672, 0.591, 18.953], [0.132, 0.348, 21.064], [1.944, 1.392, 22.641], [9.025, 1.447, 20.533], [8.469, 8.84, 17.386], [6.048, 5.928, 18.641], [5.447, 4.113, 22.841], [0.288, 2.88, 20.283], [8.948, 4.116, 22.844], [5.43, 6.171, 20.441], [2.688, 10.071, 14.722], [3.697, 1.346, 24.595], [0.196, 6.598, 24.605], [3.699, 10.477, 23.124], [7.139, 0.332, 21.041], [7.198, 6.596, 24.6], [1.949, 4.116, 22.839], [9.816, 8.55, 19.746], [8.72, 0.633, 18.806], [0.122, 7.582, 16.658], [7.24, 10.448, 17.712], [0.2, 3.786, 24.654], [7.252, 0.899, 16.038], [5.447, 7.892, 24.231], [0.197, 10.479, 23.125], [10.336, 4.473, 18.925], [7.196, 3.787, 24.656], [0.188, 2.783, 17.563], [0.197, 9.04, 24.654], [8.945, 1.393, 22.644], [3.631, 5.376, 20.989], [4.862, 3.165, 14.175], [3.972, 8.287, 15.504], [0.124, 5.804, 20.884], [5.151, 1.749, 20.532], [7.326, 7.068, 17.668], [8.947, 7.893, 24.231], [8.949, 6.644, 22.647], [3.699, 6.596, 24.603], [5.447, 2.641, 24.23], [5.445, 1.392, 22.644], [0.197, 1.346, 24.597], [1.747, 1.574, 20.454], [7.196, 9.038, 24.655], [1.757, 3.689, 15.995], [5.445, 6.64, 22.647], [4.205, 7.77, 20.235], [8.948, 2.641, 24.23], [1.947, 7.894, 24.234], [3.479, 7.195, 17.57], [7.368, 5.266, 20.987], [0.198, 5.231, 23.132], [5.448, 9.363, 22.838], [3.698, 5.23, 23.129], [7.198, 1.345, 24.601], [8.909, 7.097, 20.565], [7.198, 5.228, 23.129], [1.946, 6.644, 22.65], [1.948, 2.641, 24.226], [7.199, 10.479, 23.127], [3.697, 3.787, 24.654], [2.55, 8.144, 17.833], [1.863, 5.99, 15.413], [8.484, 3.446, 19.854], [1.35, 1.701, 14.243], [5.84, 5.943, 13.953], [2.978, 9.2, 15.699], [2.291, 9.17, 16.921], [0.364, 3.588, 16.243], [6.15, 6.276, 15.242], [6.838, 1.793, 15.123], [5.13, 6.35, 16.174], [3.547, 4.504, 14.692], [7.346, 4.04, 20.289], [2.401, 4.707, 15.374], [6.486, 3.08, 15.331], [6.639, 0.414, 12.855], [10.097, 3.006, 15.213], [5.393, 3.422, 12.243], [6.254, 3.984, 11.389], [3.899, 1.83, 15.42], [2.077, 0.492, 11.821], [8.858, 6.09, 18.78], [7.374, 6.543, 15.751], [0.042, 2.09, 14.332], [0.466, 1.365, 17.622], [10.464, 0.427, 16.797], [1.252, 0.864, 18.644], [4.17, 7.26, 16.385], [1.616, 5.249, 18.938], [9.612, 1.575, 13.467]]}, "structure_after_r2SCAN": {"cell_angstrom": [10.5, 10.5, 30.0], "elements": "Si O O O O Si Si O O O Si O Si O O Si Si O Si Si O O O O O O O Si O O Si O O O O O O O Si O Si Si O O Si O Si O O O O Si O O O O Si O O O Si O O Si O O Si O O Si Si Si O O O O Hf O O Hf Hf O O O O O Hf O O O O O Hf O O O Hf O O O O O O Hf O O Hf Hf Hf O O O O O Hf O O Hf Hf Hf O O Hf O O Hf O O O O Hf Hf O O Hf O Hf O Hf Hf O Hf Hf O B O O O O B O B B B O O B B O B O O B O O O O B B O O B O O", "tags": "111110100100100011010101010011010011110010011010100100100001111001011011112111211211121112121122212211112122121221111112222221212122112222122222111111111111111111111111111111", "positions_angstrom": [[1.599, 4.71, 11.768], [6.936, 7.802, 12.185], [1.855, 8.322, 11.499], [10.404, 5.17, 16.49], [8.244, 5.53, 13.09], [1.683, 9.349, 6.067], [9.537, 6.081, 9.719], [3.358, 4.165, 8.663], [4.925, 0.256, 5.825], [9.629, 6.635, 11.264], [9.61, 0.079, 6.252], [5.833, 0.377, 8.292], [2.97, 1.861, 11.558], [0.012, 7.313, 8.944], [5.95, 8.423, 5.495], [5.747, 9.278, 8.562], [8.638, 2.991, 9.95], [1.947, 8.42, 18.779], [7.364, 8.308, 6.34], [2.934, 1.266, 14.377], [2.105, 6.207, 7.911], [0.218, 4.68, 12.577], [8.967, 1.576, 6.074], [7.861, 0.298, 12.124], [4.511, 8.769, 7.616], [5.618, 8.964, 10.126], [7.072, 8.589, 7.923], [4.584, 9.181, 6.022], [7.219, 3.235, 10.7], [3.79, 1.764, 12.987], [1.116, 0.447, 8.372], [6.45, 5.435, 11.238], [8.209, 4.13, 6.764], [3.106, 8.949, 5.344], [10.275, 6.736, 14.108], [2.525, 5.914, 12.352], [9.515, 4.379, 9.85], [5.673, 10.104, 12.542], [8.014, 2.541, 6.996], [8.266, 6.064, 8.664], [0.447, 6.507, 15.594], [0.682, 6.831, 7.539], [0.907, 7.991, 6.461], [10.294, 10.044, 11.887], [5.668, 8.709, 11.717], [1.533, 2.036, 8.357], [9.372, 0.873, 12.063], [8.243, 2.182, 8.568], [1.427, 5.088, 10.191], [2.145, 10.183, 7.379], [6.48, 2.259, 6.588], [1.252, 9.799, 11.252], [10.131, 0.107, 7.809], [10.202, 5.732, 6.883], [6.508, 1.478, 13.699], [7.892, 6.78, 6.17], [8.597, 5.654, 7.114], [3.987, 2.076, 7.397], [8.492, 9.428, 5.932], [9.512, 1.908, 10.817], [6.886, 6.228, 12.568], [3.514, 6.6, 10.073], [2.158, 3.225, 11.805], [5.31, 1.259, 7.029], [0.48, 10.253, 5.373], [3.55, 1.93, 10.048], [3.064, 2.584, 8.595], [1.225, 10.109, 9.7], [4.339, 7.908, 12.166], [2.675, 5.5, 9.23], [3.048, 7.215, 11.525], [9.746, 5.959, 12.778], [3.599, 2.958, 20.035], [7.121, 8.241, 20.42], [2.094, 9.832, 22.688], [6.275, 9.084, 18.018], [5.703, 9.672, 19.954], [4.145, 0.439, 20.817], [9.093, 9.832, 22.687], [10.654, 9.403, 17.714], [2.19, 6.858, 20.18], [3.845, 9.506, 24.501], [6.342, 3.852, 20.09], [5.868, 0.97, 18.778], [0.282, 0.764, 20.916], [2.09, 1.86, 22.487], [9.188, 1.866, 20.377], [8.666, 9.153, 17.302], [6.245, 6.289, 18.532], [5.593, 4.58, 22.687], [0.477, 3.24, 20.091], [9.094, 4.584, 22.69], [5.576, 6.595, 20.294], [2.908, 10.161, 14.536], [3.843, 1.813, 24.441], [0.342, 7.065, 24.452], [3.845, 10.945, 22.97], [7.284, 0.781, 20.892], [7.344, 7.064, 24.446], [2.095, 4.584, 22.686], [10.05, 8.892, 19.614], [8.873, 1.047, 18.663], [0.3, 7.815, 16.502], [7.45, 10.784, 17.56], [0.346, 4.254, 24.5], [7.502, 1.08, 15.815], [5.593, 8.36, 24.077], [0.343, 10.947, 22.972], [10.464, 4.792, 18.726], [7.342, 4.254, 24.502], [0.313, 3.034, 17.436], [0.343, 9.508, 24.5], [9.091, 1.86, 22.49], [3.777, 5.795, 20.837], [4.943, 3.285, 14.096], [4.141, 8.351, 15.349], [0.27, 6.195, 20.769], [5.323, 2.151, 20.342], [7.485, 7.411, 17.505], [9.093, 8.36, 24.078], [9.095, 7.111, 22.493], [3.845, 7.064, 24.449], [5.593, 3.108, 24.076], [5.591, 1.859, 22.491], [0.343, 1.814, 24.443], [1.941, 1.943, 20.285], [7.342, 9.505, 24.501], [1.852, 3.873, 15.836], [5.591, 7.107, 22.493], [4.386, 8.194, 20.05], [9.094, 3.109, 24.076], [2.093, 8.361, 24.081], [3.627, 7.373, 17.467], [7.534, 5.698, 20.838], [0.344, 5.699, 22.978], [5.594, 9.83, 22.685], [3.844, 5.698, 22.976], [7.344, 1.813, 24.448], [9.068, 7.468, 20.4], [7.344, 5.696, 22.975], [2.092, 7.111, 22.496], [2.094, 3.109, 24.073], [7.345, 10.947, 22.974], [3.843, 4.255, 24.501], [2.745, 8.374, 17.685], [2.018, 6.184, 15.313], [8.673, 3.89, 19.705], [1.421, 1.745, 14.215], [5.948, 6.013, 13.892], [3.194, 9.313, 15.526], [2.527, 9.38, 16.755], [0.47, 3.775, 16.104], [6.272, 6.422, 15.151], [6.99, 1.954, 14.933], [5.272, 6.439, 16.108], [3.687, 4.669, 14.615], [7.528, 4.468, 20.149], [2.532, 4.892, 15.264], [6.626, 3.234, 15.172], [6.704, 0.459, 12.798], [10.197, 3.162, 15.1], [5.368, 3.576, 12.149], [6.334, 4.048, 11.349], [3.965, 1.97, 15.364], [2.194, 0.477, 11.807], [9.027, 6.462, 18.611], [7.482, 6.84, 15.601], [0.122, 2.181, 14.276], [0.626, 1.631, 17.506], [10.635, 0.676, 16.684], [1.453, 1.161, 18.506], [4.32, 7.361, 16.279], [1.728, 5.595, 18.79], [9.685, 1.641, 13.435]]}, "run_times": ["melt and quench of 2 cells with the learned potential PET-MAD, 64 runs (174 atoms): 2,327 to 4,877 s each on 4 vCPUs (AMD EPYC, Intel Xeon).", "r²SCAN relaxation, 128 runs (174 atoms): 106 to 581 s each on 16 vCPUs (AMD EPYC, Intel Xeon).", "HSE06 single point, 4 runs (174 atoms): 406 to 969 s each on 16 vCPUs (AMD EPYC, Intel Xeon)."]}